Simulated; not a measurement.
{"fragment": "Al(CH3CH(CH2)CH3)(dmap)", "formula": "AlC9H21NO", "abbreviations": {"CH3CH(CH2)CH3": "isobutyl, C4H9", "dmap": "1-dimethylamino-2-propoxide, C5H12NO"}, "face": "NiAl(110)", "about": "Part of a network of reactions for the thermal atomic layer deposition of NiAl on itself. The slab was cut from the crystal at rev-vdW-DF2's lattice (a = 2.881 Å), and is 6.2 Å thick, with its lowest 50% of atoms held and Al and Ni outermost. In rev-vdW-DF2 it had the lowest surface energy of 8 endings of 5 low-index faces that aren't polar, each in its smallest cell, at chemical potentials midway between those of the film's equilibria with its two neighbouring solids. In rev-vdW-DF2's tests of this slab with Cl, CO and an adatom, a finer k-mesh than the energies' moved an energy of adsorption by up to 0.02 eV (1.2%), a wider cell (where the site was the same) by 0.01 eV (1.1%), and more held layers by 0.04 eV (2.9%), where the percentages are of those energies' mean size.", "method": "Plane-wave PAW DFT. rev-vdW-DF2 made the structures and vibrations, from starts that learned potentials proposed, and r²SCAN+rVV10, optB88-vdW and RPBE are single points on those structures. optB88-vdW is close kin to rev-vdW-DF2, so their agreement shows little, and RPBE has no dispersion, so it binds large fragments too weakly. A star marks what is adsorbed. Each fragment is alone in its cell on a clean face, where a film that grows is crowded and rough. Energies are electronic, with no zero-point energy unless they say so. The slab is Al56Ni56, with its lowest 56 atoms held, in a cell of 1.64 nm² by 25 Å, with a dipole correction. Its k-mesh is 2×2 shifted for structures and 3×3 for energies, which are extrapolated from a Gaussian smearing of 0.2 eV. Each energy had a search for lower electronic states. rev-vdW-DF2's also tested for a magnet, and the other methods have spin only where it found one. Free molecules and solids were relaxed in rev-vdW-DF2 too, in cells and meshes of their own, and each method has one cutoff for them and the slab. Atoms count as bonded within 1.22 times the sum of their covalent radii plus 0.1 Å, and hollows of different stacking aren't told apart. Wavenumbers are with the slab held still, so by the reduced mass the stretch of a bond to one of its atoms is too low, by up to about half where that atom is much the lighter.", "search": "The learned potential PET-MAD relaxed 112 starts, which were made by docking it at random sites. It then tried 96 changes to the lowest. Another learned potential relaxed 144 more starts. DFT relaxed 4 of the proposed structures.", "known_errors": ["Against 9 binding energies of H, O and small molecules on Ru, Rh and Ir, derived from measurements, the mean absolute error was 0.33 eV (29% of the mean size) in rev-vdW-DF2, 0.49 (43%) in r²SCAN+rVV10, 0.33 (29%) in optB88-vdW and 0.29 (25%) in RPBE. In rev-vdW-DF2, all of them were too strong. RPBE's error is mostly that of NH₃ and two alkanes, which it binds too weakly or not at all. In rev-vdW-DF2, 7 differences between them of over 0.2 eV (0.61 on average) were 25% off, and 100% had the right sign. So rev-vdW-DF2 missed our pass mark (0.2 eV and 25%, with differences under 50% off and 85% right in sign). Trends between faces are barely tested. No measured case had a halogen, a precursor or a large ligand, or was on Mo or a compound.", "In all 26 whole reactions that were checked against tabulated enthalpies (of metal halides, carbonyls and RuO₄), all four methods put the way from the gaseous precursor to the film too far uphill, by a mean 1.6 to 1.9 eV a molecule (47% to 57% of the mean size). Their spread doesn't show this error, and how it's shared among the steps is unknown.", "A random 75 early fragments were searched again, about three times as hard and from another seed. In rev-vdW-DF2 that found a state over 0.1 eV lower (3% of a mean formation energy) in 6 of them, by at most 0.8 eV. The larger ones among them had had about 50 to 65 starts on PET-MAD, where later ones have 112."], "formation_energy_eV": {"reaction": "Al(solid) + 9 CH4(g) + H2O(g) + NH3(g) → Al(CH3CH(CH2)CH3)(dmap)* + 10 H2(g)", "rev-vdW-DF2": 3.61, "r²SCAN+rVV10": 4.23, "optB88-vdW": 3.22, "RPBE": 7.25, "range": "4.03 eV, 88% of their mean size (1.01 eV without RPBE)", "signs": "agree"}, "in_rev-vdW-DF2": {"bonded": "Al to 1 Al and 1 Ni; O to 1 Al", "bonds_to_the_slab_Å": {"Al1–Ni(s)": [2.39], "Al1–Al(s)": [2.91], "O21–Al(s)": [1.92]}, "own_bonds_Å": {"Al1–C2": 2.0, "C2–C5": 1.53, "C5–C7": 1.53, "C5–C11": 1.53, "C15–C19": 1.52, "Al1–O21": 1.87, "C19–O21": 1.45, "C19–C22": 1.53, "Al1–N25": 2.16, "C22–N25": 1.49, "N25–C26": 1.48, "N25–C30": 1.48}, "bader_charge_e": 0.33, "bader_charges_e": {"Al1": 2.09, "C2": -0.66, "C5": 0.07, "C7": 0.02, "C11": 0.02, "C15": 0.02, "C19": 0.47, "O21": -1.43, "C22": 0.28, "N25": -1.1, "C26": 0.27, "C30": 0.3}, "work_function_eV": {"clean": 4.87, "with_it": 3.65}, "d_band_centre_of_the_bonded_atoms_when_clean_eV": -1.54, "largest_move_of_a_slab_atom_Å": 0.21, "poses_and_their_eV_above_it_on_the_structures_mesh": [["Al to 1 Al and 1 Ni; O to 1 Al", 0.0], ["Al to 1 Al and 1 Ni; O to 1 Al", 0.02], ["Al to 1 Al and 1 Ni; O to 1 Al", 0.07]], "structure_Å": "Al1 0.00 0.00 2.17; C2 -0.30 -1.61 3.32; H3 -1.30 -1.93 2.98; H4 -0.45 -1.32 4.39; C5 0.64 -2.82 3.27; H6 0.76 -3.12 2.21; C7 2.05 -2.51 3.78; H8 2.51 -1.67 3.22; H9 2.03 -2.24 4.85; H10 2.71 -3.38 3.67; C11 0.05 -4.04 3.99; H12 -0.08 -3.83 5.06; H13 0.71 -4.92 3.89; H14 -0.93 -4.31 3.57; C15 -3.26 1.83 3.64; H16 -3.97 2.02 2.82; H17 -3.45 0.81 4.01; H18 -3.46 2.55 4.45; C19 -1.84 1.96 3.14; H20 -1.70 2.97 2.71; O21 -1.57 1.00 2.09; C22 -0.81 1.69 4.24; H23 -0.78 2.53 4.96; H24 -1.10 0.78 4.79; N25 0.54 1.45 3.66; C26 1.11 2.73 3.18; H27 2.07 2.54 2.69; H28 0.44 3.21 2.46; H29 1.26 3.42 4.03; C30 1.46 0.91 4.69; H31 2.44 0.72 4.23; H32 1.06 -0.03 5.10; H33 1.59 1.64 5.51; Al(s) -1.76 1.22 0.20; Ni(s) 0.66 0.30 -0.12"}, "run_times": ["a search for a fragment's poses with the learned potential PET-MAD (145 atoms): 1,251 s on 16 vCPUs (Intel Xeon).", "relaxations with a learned potential, and not DFT (145 atoms): 38 s on one shared H100.", "rev-vdW-DF2 relaxation of a slab, 5 runs (112 to 145 atoms): 39 to 676 s each on 16 vCPUs (AMD EPYC, Intel Xeon).", "rev-vdW-DF2 single point on a slab, with a search for lower electronic states, 3 runs (112 to 145 atoms): 30 to 573 s each on 16 vCPUs (AMD EPYC).", "r²SCAN+rVV10 single point on a slab, with a search for lower electronic states, 2 runs (112 to 145 atoms): 181 to 955 s each on 16 vCPUs (AMD EPYC, Intel Xeon).", "optB88-vdW single point on a slab, with a search for lower electronic states, 2 runs (112 to 145 atoms): 49 to 97 s each on 16 vCPUs (AMD EPYC).", "RPBE single point on a slab, with a search for lower electronic states, 2 runs (112 to 145 atoms): 39 to 63 s each on 16 vCPUs (AMD EPYC).", "rev-vdW-DF2 force constants of an adsorbate by finite differences in the DFT code, 6 runs (145 atoms): 675 to 3,916 s each on 16 vCPUs (AMD EPYC, Intel Xeon)."]}